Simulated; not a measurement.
{"formula": "Mg4P6N12Te", "space_group": "I-43m", "property": "refractive index and optical absorption", "method": {"name": "r²SCAN by independent particles, moved to HSE06's gap, without excitons, local fields, phonons or spin–orbit coupling", "program": "dft", "known_error": "In our tests on 54 crystals with direct gaps over 1.2 eV, it missed the refractive index measured below the gap by 3% on average, while Abbe numbers were about a quarter too high, and absorption near the edge was often only half the measured."}, "notes": ["The onsets share the error of HSE06's gap. In our tests on 19 crystals other than halides to which it gave over 6 eV, HSE06 missed the measured gap, mostly an edge of absorption, by 0.65 eV on average, and was usually too narrow.", "The remaining notes are on the crystal's structure and ground state.", "The gap in r²SCAN is typically 20 to 30% too narrow, by our tests.", "With spin–orbit coupling a gap in r²SCAN is usually too narrow, so it needn't be nearer the real one than the gap without."], "caution": "Some of these results are doubtful; see the notes after them.", "values": {"refractive_index_at_long_wavelengths": 1.96, "electronic_permittivity": 3.84, "refractive_index_at_589_nm": 2.0, "abbe_number": 39, "onset_of_direct_absorption_at_1_per_μm_eV": 6.14, "onset_above_band_gap_eV": 0.05, "onset_of_direct_absorption_at_10_per_μm_eV": 6.57, "direct_absorption_at_589_nm_per_μm": 0, "efficiency_of_an_ideal_solar_cell_0.5_μm_thick_by_direct_absorption_percent": 0.0}, "structure": {"cell": {"a": 8.411}, "sites": [["Mg", "8c", 0.1874, 0.1874, 0.1874], ["P", "12d", 0.25, 0.5, 0], ["N", "24g", 0.1451, 0.1451, 0.4256], ["Te", "2a", 0, 0, 0]], "relaxed_in": "r²SCAN", "starting_structure": "a guess, made by putting other elements into another crystal's structure, and relaxing or resizing it with learned potentials"}, "ground_state": {"method": "r²SCAN", "program": "dft", "energy_above_hull_meV_per_atom": 0, "magnetic_order": "none"}, "notes_on_the_results": {"notes": ["Every transition is moved up by 0.60 eV, which makes the least direct gap 6.09 eV, as in HSE06. That is also its band gap.", "The transition across r²SCAN's least direct gap, at Γ, is allowed: its Kane energy 2|p|²/m is 4.41 eV, as a mean over polarisations. That is summed over the 3 transitions within about 0.03 eV of the lowest.", "Up to 13 eV, the mean ε₂, smoothed, has peaks of 3.9 at 6.8 eV and 8.4 at 8.1 eV.", "Spin–orbit coupling, which is left out, narrows the least direct gap by 0.16 eV, and may move the onsets by as much."]}, "run_times": {"this_property": ["HSE06 single point with band energies (23 atoms, 3×3×3 k-mesh, bands at 4 k-points): 31 s on 16 vCPUs (AMD EPYC).", "r²SCAN single point with independent-particle optics, 2 runs (23 atoms, 4×4×4 k-mesh): 19 s (1 k-point for the optics, 43 empty bands) and 2.2 min (66 empty bands) on 4 vCPUs (AMD EPYC).", "Together these used 18 vCPU-minutes."]}}